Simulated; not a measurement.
{"formula": "Mg(AsF6)2", "space_group": "P-1", "property": "one free layer's structure and bands, and the energy to peel it off the crystal", "method": {"name": "r²SCAN+rVV10, with HSE06 for the gap that is marked so", "program": "dft", "known_error": "In our tests its exfoliation energies lay within the wide scatter of measurements for three crystals and 35% under the one measurement for a fourth, the gaps of 11 monolayers were on average a fifth narrower than tunnelling spectra give on a substrate (which itself narrows them), and the ionisation energies of three dichalcogenides were within 0.15 eV of the usual values on a substrate, so that with the narrow gaps their affinities came out 0.4 to 0.6 eV too large, while wide-gap BN's ionisation energy was 1.5 eV too small. Those tests were all without HSE06."}, "notes": ["Here k is in the reciprocal vectors of the layer's cell.", "The layer's values leave out spin–orbit coupling.", "The shortest contact between the crystal's layers is F–F.", "The layer was relaxed with about 14 Å of vacuum between its images, keeping its symmetry, and wasn't tested for distortions or unstable vibrations. Its cell is converged to about 0.3% by its stress, with any steps made between relaxations in fixed cells.", "The space group and the ground state are the bulk crystal's, as are the sizes of the errors in the later notes, though their warnings about the method hold for the layer too.", "The remaining notes are on the crystal's structure and ground state.", "The gap of a halide in r²SCAN+rVV10 is typically 25 to 35% too narrow, by our tests."], "caution": "Some of these results are doubtful; see the notes after them.", "values": {"exfoliation_energy_meV_per_Å2": 14.8, "exfoliation_energy_meV_per_atom": 22, "layer_band_gap_eV": 6.32, "layer_gap_is_direct": null, "layer_least_direct_gap_eV": 6.33, "layer_least_direct_gap_at": "Γ", "layer_band_gap_hse06_eV": 7.93, "layer_ionisation_energy_eV": 11.25, "layer_electron_affinity_eV": 4.93, "layer_magnetic_order": "none", "layer_thickness_between_outermost_nuclei_Å": 6.8, "layer_strain_when_freed_percent": {"least": -0.2, "greatest": 0.2}, "layer_spacing_in_the_crystal_Å": 7.96, "shortest_contact_between_layers_Å": 2.84}, "structure": {"free_layer": {"layer_group_in_its_standard_setting": "p-1", "cell": {"a": 4.825, "b": 5.155, "gamma": 117.52}, "columns": ["element", "x", "y", "height_Å"], "atoms": [["Mg", 0.0, 0.0, 0.0], ["As", 0.6699, 0.3631, -2.083], ["As", 0.3301, 0.6369, 2.083], ["F", 0.912, 0.4919, -3.402], ["F", 0.3965, 0.066, -2.884], ["F", 0.487, 0.5721, -2.335], ["F", 0.8664, 0.1594, -1.546], ["F", 0.9484, 0.6509, -1.045], ["F", 0.4462, 0.2268, -0.555], ["F", 0.5538, 0.7732, 0.555], ["F", 0.0516, 0.3491, 1.045], ["F", 0.1336, 0.8406, 1.546], ["F", 0.513, 0.4279, 2.335], ["F", 0.6035, 0.9339, 2.884], ["F", 0.088, 0.5081, 3.402]], "relaxed_in": "r²SCAN+rVV10"}, "bulk_crystal": {"cell": {"a": 4.818, "b": 5.165, "c": 8.346, "alpha": 74.37, "beta": 89.49, "gamma": 62.41}, "sites": [["Mg", "1a", 0, 0, 0], ["As", "2i", 0.2638, 0.5054, 0.7395], ["F", "2i", 0.0197, 0.2743, 0.427], ["F", "2i", 0.0168, 0.7229, 0.8689], ["F", "2i", 0.0825, 0.2668, 0.8056], ["F", "2i", 0.4407, 0.7292, 0.7091], ["F", "2i", 0.4651, 0.7361, 0.0679], ["F", "2i", 0.4865, 0.7393, 0.3595]], "relaxed_in": "r²SCAN+rVV10", "starting_structure": "a guess, made by putting other elements into another crystal's structure, and relaxing or resizing it with learned potentials"}}, "ground_state": {"method": "r²SCAN+rVV10", "program": "dft", "energy_above_hull_meV_per_atom": 0, "magnetic_order": "none"}, "notes_on_the_results": {"notes": ["The layer's gap comes out indirect, with its valence top at a point near k = (0.13, −0.02) and its conduction bottom at Γ, but by under 0.1 eV, too little for the method to settle.", "In HSE06, by the DFT code, at the same positions and without spin–orbit coupling, the layer's gap is 7.93 eV, direct or nearly so. The crystal's gap in HSE06 is 7.74 eV."]}, "run_times": {"this_property": ["r²SCAN+rVV10 single point, 6 runs (15 atoms, 100 k-points): 6 to 8 s each on 16 vCPUs (AMD EPYC), summing to 42 s.", "r²SCAN+rVV10 single point, 2 runs (15 atoms, 25 k-points, cell with vacuum): 13 to 17 s each on 4 vCPUs (AMD EPYC).", "r²SCAN+rVV10 relaxation in a fixed cell, 5 runs (15 atoms, 25 k-points, cell with vacuum): from 7 s (4 steps) to 11 s (5 steps) on 16 vCPUs (AMD EPYC), summing to 43 s.", "r²SCAN+rVV10 single point with band energies, 2 runs (15 atoms, 25 k-points, cell with vacuum): 9 s (bands at 31 k-points) and 20 s (bands at 101 k-points) on 16 vCPUs (AMD EPYC).", "HSE06 single point with band energies, 2 runs (15 atoms, bands at 2 k-points): 15 s (32 k-points) and 30 s (16 k-points, cell with vacuum) on 16 vCPUs (AMD EPYC).", "Together these used 44 vCPU-minutes."]}}